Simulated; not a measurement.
{"formula": "SrAgScS3", "space_group": "P2_1/m", "property": "electronic permittivity and Born charges", "method": {"name": "HSE06 perturbation theory, with the ions held, on the structure from r²SCAN", "program": "dft", "known_error": "In our tests of HSE06 on 19 crystals without moments, the electronic permittivity was typically 2% from the measured one, and at worst 35% too low."}, "notes": ["The indices and the reflectance, at normal incidence, hold well below the gap and above the vibrations, and the polarisability is by Clausius and Mossotti's relation. A single permittivity is a mean over directions, and the single index and the reflectance follow from the mean electronic permittivity. The principal indices are listed lowest first, and the birefringence is their spread.", "Tensors have x along a and y in the plane of a and b, and a Born tensor is that of the atom at its site's listed position, with a row for each direction of the field. An element's sites are numbered in the structure's order.", "The structure's stability wasn't tested in HSE06.", "The remaining notes are on the crystal's structure and ground state.", "r²SCAN puts Cu's and Ag's filled d levels too high, so such a compound's gap is typically 0.6 to 1.1 eV too narrow, and can close."], "caution": "Some of these results are doubtful; see the notes after them.", "values": {"electronic_permittivity": 5.96, "refractive_index": 2.44, "principal_refractive_indices": [2.321, 2.487, 2.51], "birefringence": 0.189, "reflectance_below_the_gap": 0.175, "electronic_polarisability_Å3_per_formula_unit": 19.5, "electronic_permittivity_tensor": [[5.61, 0, 0.39], [0, 6.18, 0], [0.39, 0, 6.08]], "born_charges_e": [{"site": "Ag", "mean": 0.64, "tensor": [[0.79, 0, 0.03], [0, 0.72, 0], [0.21, 0, 0.43]]}, {"site": "Sr", "mean": 2.84, "tensor": [[3.08, 0, -0.51], [0, 2.51, 0], [-0.39, 0, 2.94]]}, {"site": "Sc", "mean": 3.57, "tensor": [[2.52, 0, 0.95], [0, 4.38, 0], [0.64, 0, 3.82]]}, {"site": "S1", "mean": -2.34, "tensor": [[-2.31, 0, -0.02], [0, -2.76, 0], [-0.14, 0, -1.94]]}, {"site": "S2", "mean": -2.49, "tensor": [[-2.37, 0, -0.23], [0, -2.87, 0], [-0.19, 0, -2.23]]}, {"site": "S3", "mean": -2.24, "tensor": [[-1.7, 0, -0.22], [0, -1.98, 0], [-0.12, 0, -3.02]]}]}, "structure": {"cell": {"a": 7.842, "b": 3.927, "c": 8.855, "beta": 106.18}, "sites": [["Ag", "2e", 0.1014, 0.25, 0.091], ["Sr", "2e", 0.2164, 0.25, 0.7491], ["Sc", "2e", 0.6764, 0.25, 0.6573], ["S", "2e", 0.1045, 0.25, 0.3717], ["S", "2e", 0.5519, 0.25, 0.3556], ["S", "2e", 0.7226, 0.25, 0.9664]], "relaxed_in": "r²SCAN", "starting_structure": "a calculated one from the Alexandria database"}, "ground_state": {"method": "r²SCAN", "program": "dft", "energy_above_hull_meV_per_atom": 45, "magnetic_order": "none"}, "notes_on_the_results": {"notes": ["Where the gap without exact exchange is narrow or closed, as it is here, HSE06's electronic permittivity can be far off."]}, "run_times": {"this_property": ["HSE06 single point (12 atoms, 36 k-points): 20 s on 16 vCPUs (Intel Xeon).", "HSE06 DFPT permittivity and Born charges with their ground state (12 atoms, 36 k-points, 128-point k-mesh for the field's response in a reduced basis, 160-point k-mesh for the sum of the electric susceptibility, 12-point k-mesh for the exact exchange in that response): 24 min on 32 vCPUs (AMD EPYC).", "Together these used 13 vCPU-hours."]}}